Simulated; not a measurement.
{"formula": "Pd2Au2Zn3", "space_group": "C2/m", "property": "Mössbauer parameters", "of": {"nucleus": "197Au"}, "method": {"name": "r²SCAN", "program": "dft", "known_error": "Those of linear gold(I) were 11 to 38% too small, and those of square-planar gold(III) up to 1.9 mm/s off, most of all where the measured one is near zero."}, "notes": ["Spin–orbit coupling is left out, which can move the gradients at and beside Au. In our tests it moved some heavy elements' by next to nothing, and Bi's in Bi₂Se₃ by over half."], "values": {"sites": {"Au": {"isomer_shift_mm_per_s": null, "quadrupole_splitting_mm_per_s": 2.23, "Vzz_1e21_V_per_m2": 21.0, "asymmetry": 0.03, "Vzz_axis": "at 41° to its shortest bond (to Zn)"}}}, "structure": {"cell": {"a": 7.998, "b": 4.027, "c": 7.872, "beta": 118.4}, "sites": [["Pd", "4i", 0.2583, 0, 0.8764], ["Au", "4i", 0.241, 0, 0.3765], ["Zn", "2a", 0, 0, 0], ["Zn", "4i", 0.4891, 0, 0.2528]], "relaxed_in": "r²SCAN", "starting_structure": "a calculated one from the Alexandria database"}, "ground_state": {"method": "r²SCAN", "program": "dft", "energy_above_hull_meV_per_atom": 48, "magnetic_order": "none"}, "notes_on_the_results": {"notes": ["The parameters are for atoms at rest. Velocities are for the γ ray of 77.3 keV. The splitting has the sign of eQVzz, for the ground level's tabulated quadrupole moment Q of +547 mb (Stone, IAEA, INDC(NDS)-0833, 2021).", "At Au the isomer shift comes out as +2.45 mm/s.", "By Löwdin's projections in the DFT code, Au's d orbitals hold 9.76 electrons, and dxy + dx²−y² − (dxz + dyz)/2 − dz² is −0.03, with z along the axis of Vzz. These counts move charge from anions to cations, so they compare only between sites with like neighbours, and to about 0.03 electron. A positive imbalance makes Vzz more positive, but uneven p orbitals, which aren't counted, often outweigh it.", "The isomer shift is against a source in Pt, from the density at the nucleus by a straight line that is fitted to the measured shifts of 12 sites. It misses those by nearly a fifth of their range, so the shift isn't given as a value."]}, "run_times": {"this_property": ["r²SCAN single point with electric field gradients (7 atoms, 3,600 k-points): 30 s on 16 vCPUs (Intel Xeon).", "r²SCAN single point with electric field gradients on a coarser k-mesh as a check (7 atoms, 1,728 k-points): 98 s on 4 vCPUs (Intel Xeon).", "r²SCAN single point (7 atoms, 800 k-points): 46 s on 4 vCPUs (AMD EPYC).", "Together these used 18 vCPU-minutes."]}}